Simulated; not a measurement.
{"formula": "BaMn3(PO4)3", "space_group": "Imma", "property": "phonon spectrum", "method": {"name": "harmonic phonons by finite displacements in r²SCAN+U", "program": "The DFT code for the forces and phonopy 4.13 for the interpolation, with our own scripts for the force constants and sums", "known_error": "In our tests of r²SCAN on magnetic insulators, mostly with a U, the highest optical frequency at Γ, without any longitudinal shift, was typically 1% from the measured one and at worst 35% (17 crystals), and the entropy, which lacks the spins' part, up to 22% too low (4)."}, "notes": ["The force constants are from frozen waves at 5 distinct wavevectors, on a superlattice that is at least 13 Å across.", "The LO–TO splitting is from Born charges and ε∞ found by perturbation theory with PBEsol+U, on the crystal as relaxed in PBEsol+U, with a U of 3.9 eV on Mn, so the longitudinal modes and the highest frequency are less sure than the rest.", "The optical frequencies at Γ are without the shift of the longitudinal modes.", "The sums over the modes are given whether or not the crystal survives to each temperature, and leave out anharmonicity, thermal expansion and the spins' part.", "An instability between the calculated wavevectors could be missed, as could a weak one to a uniform strain.", "The Debye temperature is that of a Debye spectrum with the same mean frequency, and can lie far from the usual one, which rests on the sound waves.", "The dispersion's lines are in the reciprocal axes of the conventional cell, and run from Γ up to the wave that doubles the primitive cell. A point with * is interpolated, which is least sure for the lowest branches, and can make a real mode imaginary. At ζ = 0 the longitudinal modes have their shift for that direction. Only the lowest and the highest modes are listed, and … stands for the rest.", "Wavevectors q are in the reciprocal axes of the conventional cell. After ≡ comes the shortest equivalent one.", "The remaining notes are on the crystal's structure and ground state.", "In our tests on oxides of divalent Mn or Ni, the gap in r²SCAN with a U was mostly too narrow, by up to 1.8 eV.", "r²SCAN+U can choose the wrong magnetic order, or give one to a crystal that really has none."], "caution": "The crystal's structure or ground state is in some doubt; see the notes after the results.", "structure": {"cell": {"a": 10.407, "b": 14.005, "c": 6.729}, "sites": [["Ba", "4e", 0, 0.25, 0.3871], ["Mn", "4a", 0, 0, 0], ["Mn", "8g", 0.25, 0.6322, 0.25], ["P", "4e", 0, 0.25, 0.8995], ["P", "8g", 0.25, 0.0707, 0.25], ["O", "8h", 0, 0.1598, 0.0263], ["O", "8i", 0.1183, 0.25, 0.7581], ["O", "16j", 0.1381, 0.0018, 0.7999], ["O", "16j", 0.2113, 0.1304, 0.4287]], "relaxed_in": "r²SCAN+U (U = 1.7 eV on Mn)", "starting_structure": "a measured one from the Crystallography Open Database"}, "values": {"has_imaginary_modes": false, "highest_frequency_cm-1": 1158, "optical_frequencies_at_gamma_cm-1": [67, 79, 79, 84, 88, 90, 97, 100, 121, 122, 123, 126, 127, 136, 144, 147, 154, 167, 168, 171, 178, 184, 185, 186, 191, 196, 204, 207, 210, 213, 221, 223, 224, 225, 229, 230, 233, 243, 243, 250, 254, 254, 255, 259, 266, 267, 271, 276, 278, 288, 296, 300, 305, 313, 313, 374, 387, 395, 400, 401, 412, 438, 445, 451, 454, 462, 465, 472, 474, 513, 532, 538, 544, 547, 550, 564, 567, 567, 568, 581, 588, 590, 594, 599, 604, 619, 620, 812, 836, 849, 893, 906, 908, 910, 911, 948, 957, 960, 989, 1021, 1033, 1036, 1037, 1051, 1060, 1090, 1096, 1098, 1108, 1112, 1117], "highest_longitudinal_frequency_at_gamma_cm-1": 1158, "frequencies_at_zone_boundary_cm-1": {"q = (1/2, 1/2, 0)": [54, 54, 60, 60, 79, 79, 86, 86, 95, 95, 116, 116, 118, 118, 136, 136, 137, 137, 156, 156, 159, 159, 174, 174, 182, 182, 189, 189, 197, 197, 203, 203, 210, 210, 218, 218, 225, 225, 234, 234, 240, 240, 250, 250, 260, 260, 267, 267, 273, 273, 281, 281, 295, 295, 300, 300, 353, 353, 366, 366, 388, 388, 407, 407, 448, 448, 450, 450, 465, 465, 472, 472, 521, 521, 542, 542, 553, 553, 561, 561, 566, 566, 586, 586, 592, 592, 610, 610, 617, 617, 829, 829, 893, 893, 906, 906, 911, 911, 953, 953, 984, 984, 1026, 1026, 1041, 1041, 1058, 1058, 1097, 1097, 1103, 1103, 1118, 1118], "q = (0, 0, 1) ≡ (0, 1, 0)": [57, 61, 67, 68, 77, 77, 84, 90, 99, 100, 106, 108, 115, 118, 130, 133, 139, 141, 157, 162, 167, 168, 175, 176, 180, 181, 183, 183, 196, 198, 199, 200, 208, 213, 216, 221, 229, 230, 232, 234, 236, 239, 244, 247, 251, 252, 261, 271, 271, 280, 280, 295, 295, 300, 301, 303, 325, 342, 371, 387, 395, 402, 404, 411, 441, 449, 450, 450, 460, 465, 466, 486, 513, 530, 535, 547, 552, 556, 560, 562, 567, 568, 584, 589, 590, 592, 596, 615, 623, 631, 812, 836, 849, 889, 909, 910, 912, 918, 950, 957, 960, 990, 1028, 1032, 1045, 1045, 1046, 1073, 1084, 1098, 1103, 1104, 1125, 1128], "q = (0, 1/2, 1/2)": [65, 69, 72, 78, 94, 101, 107, 111, 116, 117, 118, 127, 129, 130, 138, 140, 146, 147, 158, 161, 161, 165, 167, 169, 172, 177, 182, 183, 186, 199, 205, 206, 207, 209, 218, 219, 220, 221, 232, 236, 236, 237, 246, 254, 256, 259, 259, 260, 271, 279, 280, 282, 282, 293, 302, 316, 354, 356, 360, 363, 390, 391, 410, 414, 431, 437, 442, 454, 457, 458, 463, 474, 537, 542, 544, 544, 548, 550, 554, 555, 558, 560, 581, 589, 605, 609, 609, 614, 614, 622, 824, 824, 886, 887, 899, 904, 913, 915, 950, 957, 959, 994, 1022, 1027, 1033, 1038, 1055, 1065, 1088, 1096, 1105, 1120, 1124, 1155], "q = (1/2, 0, 1/2)": [65, 67, 78, 83, 85, 95, 112, 115, 117, 118, 122, 124, 128, 132, 134, 140, 147, 155, 160, 163, 166, 168, 170, 172, 174, 180, 184, 184, 187, 194, 197, 198, 204, 210, 212, 219, 219, 224, 227, 234, 235, 241, 242, 253, 255, 260, 261, 262, 268, 281, 287, 291, 291, 295, 301, 307, 312, 331, 392, 395, 397, 401, 404, 407, 432, 435, 447, 451, 451, 456, 464, 472, 539, 540, 542, 543, 548, 551, 555, 556, 561, 564, 585, 585, 596, 598, 608, 611, 621, 628, 843, 844, 861, 872, 908, 909, 910, 914, 951, 952, 978, 982, 1024, 1028, 1031, 1040, 1057, 1059, 1087, 1092, 1108, 1121, 1139, 1141]}, "dispersion_cm-1": {"(ζ, 0, 0)": {"ζ = 0": [0, 0, 0, 67, 79, 79, 85, 88, 90, 97, 100, 121, 122, 123, 126, 127, 136, "…", 1096, 1098, 1108, 1116, 1117], "ζ = 1/2*": [45, 52, 70, 72, 73, 75, 87, 92, 92, 95, 102, 110, 118, 122, 133, "…", 1098, 1104, 1109, 1112, 1122], "ζ = 1": [57, 61, 67, 68, 77, 77, 83, 90, 99, 100, 106, 108, 115, 118, 130, 133, "…", 1098, 1103, 1104, 1125, 1128]}, "(0, ζ, 0)": {"ζ = 0": [0, 0, 0, 67, 79, 79, 84, 88, 90, 100, 103, 121, 122, 123, 126, 127, 136, "…", 1098, 1108, 1112, 1117, 1123], "ζ = 1/2*": [34, 41, 67, 67, 76, 79, 80, 88, 90, 102, 109, 114, 116, 117, 119, "…", 1098, 1102, 1109, 1123, 1124], "ζ = 1": [57, 61, 67, 68, 77, 77, 83, 90, 99, 100, 106, 108, 115, 118, 130, 133, "…", 1098, 1103, 1104, 1125, 1128]}, "(0, 0, ζ)": {"ζ = 0": [0, 0, 0, 67, 79, 79, 84, 88, 90, 97, 100, 121, 122, 123, 127, 128, 136, "…", 1096, 1098, 1108, 1112, 1158], "ζ = 1/2*": [57, 67, 73, 78, 96, 107, 109, 110, 111, 112, 120, 124, 126, 131, 138, "…", 1094, 1105, 1123, 1124, 1154], "ζ = 1": [57, 61, 67, 68, 77, 77, 83, 90, 99, 100, 106, 108, 115, 118, 130, 133, "…", 1098, 1103, 1104, 1125, 1128]}}, "density_of_states": {"bin_width_cm-1": 100, "percent_of_modes": [7, 20, 21, 7, 9, 12, 4, 0, 4, 7, 7, 3]}, "mean_frequency_cm-1": 450, "mean_frequency_by_element_cm-1": {"Ba": 102, "Mn": 214, "P": 629, "O": 493}, "debye_temperature_of_the_mean_frequency_K": 863, "widest_gap_cm-1": 180, "branch_groups": [{"branches": 64, "range_cm-1": [0, 415], "kinetic_energy_percent": {"O": 54, "Mn": 27}}, {"branches": 8, "range_cm-1": [430, 486], "kinetic_energy_percent": {"O": 96}}, {"branches": 10, "range_cm-1": [513, 568], "kinetic_energy_percent": {"O": 75, "P": 23}}, {"branches": 8, "range_cm-1": [581, 632], "kinetic_energy_percent": {"O": 75, "P": 22}}, {"branches": 8, "range_cm-1": [812, 919], "kinetic_energy_percent": {"O": 74, "P": 26}}, {"branches": 4, "range_cm-1": [948, 1000], "kinetic_energy_percent": {"O": 79, "P": 21}}, {"branches": 6, "range_cm-1": [1021, 1073], "kinetic_energy_percent": {"O": 65, "P": 35}}, {"branches": 6, "range_cm-1": [1084, 1158], "kinetic_energy_percent": {"O": 56, "P": 44}}], "zero_point_energy_meV_per_atom": 83.7, "vibrational_free_energy_meV_per_atom": {"50 K": 84, "100 K": 82, "200 K": 74, "298 K": 58, "600 K": -21, "1000 K": -178}, "vibrational_entropy_J_per_K_mol_atoms": {"50 K": 1.2, "100 K": 4.5, "200 K": 11.8, "298 K": 17.9, "600 K": 31.7, "1000 K": 43.4}, "isochoric_heat_capacity_J_per_K_mol_atoms": {"50 K": 2.7, "100 K": 7.4, "200 K": 13.5, "298 K": 17.1, "600 K": 22.0, "1000 K": 23.7}, "isochoric_specific_heat_at_298_K_J_per_g_K": 0.553, "mean_on_site_force_constant_N_per_m": {"Ba": 106, "Mn": 188, "P": 966, "O": 317}, "rms_displacement_along_one_axis_at_298_K_Å": {"Ba": 0.089, "Mn": 0.081, "P": 0.07, "O": 0.092}, "rms_displacement_along_one_axis_at_0_K_Å": {"Ba": 0.038, "Mn": 0.043, "P": 0.04, "O": 0.058}, "rms_displacement_by_axis_at_298_K_Å": {"Ba": {"a": 0.089, "b": 0.103, "c": 0.074}, "Mn": {"a": 0.081, "b": 0.075, "c": 0.085}, "P": {"a": 0.07, "b": 0.07, "c": 0.069}, "O": {"a": 0.094, "b": 0.092, "c": 0.089}}}, "ground_state": {"method": "r²SCAN+U", "program": "dft", "energy_above_hull_meV_per_atom": 0, "magnetic_order": "ferromagnetic", "kind_of_order_is_decided_in_this_method": false}, "notes_on_the_results": {"notes": ["The zone's boundary is listed only where a wave doubles the cell. The softest mode there has 41% of its kinetic energy on Ba, 25% on O, 21% on Mn and 12% on P. Ba moves furthest.", "The forces are those of its calculated ferromagnetic order at 0 K.", "The remaining notes are on the crystal's structure and ground state.", "The magnetic order is undecided, since the lowest states are too close to rank with confidence.", "The gap depends on the order: in r²SCAN+U and on the same k-points, another state, with opposed spins and no net moment, has a gap that is 0.09 eV wider."]}, "run_times": {"this_property": ["r²SCAN+U single point, 146 runs (spin-polarised): from 88 s (38 atoms, 128 k-points) to 7.1 min (76 atoms, 64 k-points) on 16 vCPUs (AMD EPYC), summing to 10 h.", "PBEsol+U single point, 2 runs (38 atoms, 24 k-points, spin-polarised): 31 s to 1.9 min each on 4 vCPUs.", "PBEsol+U single point, 2 runs (38 atoms, spin-polarised): 23 s (96 k-points) and 35 s (128 k-points) on 16 vCPUs (AMD EPYC).", "PBEsol+U search for the lowest filling of the orbitals (38 atoms, 9 k-points, spin-polarised, light settings): 37 s on 4 vCPUs (AMD EPYC).", "PBEsol+U relaxation (38 atoms, 45 k-points, spin-polarised, 6 steps): 37 s on 16 vCPUs (AMD EPYC).", "PBEsol+U single point with band energies, 2 runs (38 atoms, 96 k-points, spin-polarised): 37 s (bands at 15 k-points) and 48 s (bands at 55 k-points) on 16 vCPUs (AMD EPYC).", "PBEsol+U DFPT permittivity and Born charges with their ground state (38 atoms, 96 k-points, further k-points of its own for the field's response, spin-polarised): 5.1 min on 16 vCPUs (AMD EPYC).", "phonopy, phonon spectrum and thermal properties from given force constants (38 atoms): 28 s on 4 vCPUs (Intel Xeon).", "phonopy, phonon density of states from given force constants (38 atoms): 9 s on 4 vCPUs (Intel Xeon).", "phonopy, phonon dispersion from given force constants (38 atoms): 2 s on 4 vCPUs (Intel Xeon).", "Together these used 166 vCPU-hours."]}}